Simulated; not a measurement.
{"formula": "Na3LiP2O7", "space_group": "C222_1", "property": "electric field gradients and quadrupole couplings", "method": {"name": "r²SCAN", "program": "dft", "known_error": "In our tests on 74 crystals, 83 quadrupole couplings of various elements lay typically 10% from the measured ones, and within 25% four times in five, though small ones can be far off."}, "notes": ["The gradients are for atoms at rest. Vzz is the tensor's principal value of largest size. A coupling is the size of eQVzz/h, for the isotope's tabulated quadrupole moment Q (Stone, IAEA, INDC(NDS)-0833, 2021). A site's number counts its element's sites in the structure's order.", "The remaining notes are on the crystal's structure and ground state.", "The gap in r²SCAN is typically 20 to 30% too narrow, by our tests."], "values": {"sites": {"Na1": {"Vzz_1e21_V_per_m2": 1.4, "asymmetry": 0.41, "Vzz_axis": "at 76° to its shortest bond (to O)", "isotope": "23Na", "quadrupole_coupling_size_MHz": 3.53, "highest_NQR_line_MHz": 1.81}, "Na2": {"Vzz_1e21_V_per_m2": 1.09, "asymmetry": 0.15, "Vzz_axis": "at 83° to its shortest bond (to O)", "isotope": "23Na", "quadrupole_coupling_size_MHz": 2.74, "highest_NQR_line_MHz": 1.38}, "Li": {"Vzz_1e21_V_per_m2": 0.067, "asymmetry": 0.36, "isotope": "7Li", "quadrupole_coupling_size_MHz": 0.065, "highest_NQR_line_MHz": 0.033}, "P": {"Vzz_1e21_V_per_m2": 6.43, "asymmetry": 0.11}, "O1": {"Vzz_1e21_V_per_m2": 12.5, "asymmetry": 0.51, "isotope": "17O", "quadrupole_coupling_size_MHz": 7.73, "highest_NQR_line_MHz": 2.21}, "O2": {"Vzz_1e21_V_per_m2": 8.0, "asymmetry": 0.08, "isotope": "17O", "quadrupole_coupling_size_MHz": 4.95, "highest_NQR_line_MHz": 1.48}, "O3": {"Vzz_1e21_V_per_m2": 8.22, "asymmetry": 0.15, "isotope": "17O", "quadrupole_coupling_size_MHz": 5.09, "highest_NQR_line_MHz": 1.52}, "O4": {"Vzz_1e21_V_per_m2": 8.02, "asymmetry": 0.16, "isotope": "17O", "quadrupole_coupling_size_MHz": 4.96, "highest_NQR_line_MHz": 1.48}}}, "structure": {"cell": {"a": 5.485, "b": 9.108, "c": 12.2}, "sites": [["Na", "4a", 0.1544, 0, 0], ["Na", "8c", 0.1271, 0.3268, 0.8802], ["Li", "4b", 0, 0.0399, 0.25], ["P", "8c", 0.1419, 0.3326, 0.1481], ["O", "4b", 0, 0.4097, 0.25], ["O", "8c", 0.0429, 0.3254, 0.4442], ["O", "8c", 0.147, 0.0621, 0.6276], ["O", "8c", 0.227, 0.1821, 0.1871]], "relaxed_in": "r²SCAN", "starting_structure": "a calculated one from the Materials Project"}, "ground_state": {"method": "r²SCAN", "program": "dft", "energy_above_hull_meV_per_atom": 0, "magnetic_order": "none"}, "run_times": {"this_property": ["r²SCAN single point with electric field gradients (26 atoms, 147 k-points): 9 s on 16 vCPUs (AMD EPYC)."]}}